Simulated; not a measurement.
{"step": "cyclo[CH2CH2CHCHCH]* → CpH* + H*", "abbreviations": {"CpH": "cyclopentadiene, C5H6"}, "face": "Ru(10-15)", "about": "Part of a network of reactions for the thermal atomic layer deposition of Ru on itself. The slab was cut from the crystal at rev-vdW-DF2's lattice (a = 2.711, c = 4.276 Å), and is 7.2 Å thick, with its lowest 50% of atoms held. It has narrow (0001) terraces, between steps of both close-packed sorts. In rev-vdW-DF2's tests of this slab with Cl, CO and an adatom, a finer k-mesh than the energies' moved an energy of adsorption by up to 0.01 eV (0.6%), a wider cell (where the site was the same) by 0.01 eV (0.6%), and more held layers by 0.13 eV (7.0%), where the percentages are of those energies' mean size.", "method": "Plane-wave PAW DFT in our DFT code. rev-vdW-DF2 made the structures and vibrations, from starts that learned potentials proposed, and r²SCAN+rVV10, optB88-vdW and RPBE are single points on those structures. optB88-vdW is close kin to rev-vdW-DF2, so their agreement shows little, and RPBE has no dispersion, so it binds large fragments too weakly. A star marks what is adsorbed. Each fragment is alone in its cell on a clean face, where a film that grows is crowded and rough. Energies are electronic, with no zero-point energy unless they say so. The slab is Ru80, with its lowest 40 atoms held, in a cell of 1.35 nm² by 25 Å, with a dipole correction. Its k-mesh is 2×2 shifted for structures and 3×3 for energies, which are extrapolated from a Gaussian smearing of 0.2 eV. Each energy had a search for lower electronic states. rev-vdW-DF2's also tested for a magnet, and the other methods have spin only where it found one. Wavenumbers are with the slab held still, so by the reduced mass the stretch of a bond to one of its atoms is too low, by up to about half where that atom is much the lighter. Reactants and products are each at their lowest found, and apart, from runs that aren't among those timed here. Atoms count as bonded within 1.22 times the sum of their covalent radii plus 0.1 Å, and hollows of different stacking aren't told apart.", "search": "The learned potential PET-MAD began 18 scans and 40 guesses with the bonds half made, and refined the lowest, which it also tried at 24 other places. Another learned potential climbed from 32 copies of the lowest tops. DFT tried 2 of the lowest paths, and a lower one may exist. Moves between sites and conformers are taken to be faster than the step. One calculator jumped between all these structures, which is the likely cause of any warning on its trajectory's energy.", "known_errors": ["Against 15 barriers of small molecules on Ru, Rh, Ir and NiAl, derived from measurements (three are those of functionals that match molecular beams, one of them RPBE), the mean absolute error was 0.41 eV (46% of the mean size) in rev-vdW-DF2, 0.50 (55%) in r²SCAN+rVV10, 0.35 (39%) in optB88-vdW and 0.16 (18%) in RPBE. On average rev-vdW-DF2 put the 7 from the gas 0.56 eV (77%) too low, the 5 splittings on the surface 0.29 eV (31%) too low and the 3 recombinations 0.28 eV (22%) too high. In rev-vdW-DF2, 29 differences between them of over 0.2 eV (0.87 on average) were 58% off, and 86% had the right sign. So rev-vdW-DF2 missed our pass mark (0.2 eV and 25%, with differences under 50% off and 85% right in sign). RPBE met it. Trends between faces are barely tested. No measured case had a halogen, a precursor or a large ligand, or was on Mo or a silicide.", "A random 162 steps were searched again on PET-MAD alone, about three times as hard and from another seed. In rev-vdW-DF2 its top was over 0.1 eV lower (about 14% of a typical barrier) in 24, and that much higher in 11. Only 10 of the lower ones were converged saddles that lead to the products, and those were at most 0.5 eV lower.", "As a test of the program alone, VASP made r²SCAN+rVV10 single points on the same structures for 1099 steps of smaller fragments without spin. Its barriers differed from our DFT code's by a mean 0.004 eV (0.6% of their mean size), and by at most 0.03."], "outcome": "The top is a saddle that was converged on DFT's forces, with a negative curvature along its mode. DFT relaxations from its two sides gave the structures before and after it. Those could stop at 0.05 eV/Å, so either may be a shelf and no true minimum.", "top_above_the_reactants_eV": {"rev-vdW-DF2": 0.15, "r²SCAN+rVV10": 0.14, "optB88-vdW": 0.26, "RPBE": 0.29, "range": "0.15 eV, 71% of their mean size (0.12 eV without RPBE)"}, "reaction_energy_eV": {"rev-vdW-DF2": -0.49, "r²SCAN+rVV10": -0.56, "optB88-vdW": -0.42, "RPBE": -0.36, "range": "0.20 eV, 44% of their mean size (0.14 eV without RPBE)", "signs": "agree"}, "rates": {"about": "By transition-state theory, at kT/h over the highest in free energy of the top and the two sides, with no tunnelling, diffusion or count of equivalent paths. Where two fragments meet, a constant is per site, and is to be multiplied by both coverages. The adsorbate's atoms vibrate harmonically on a rigid slab, with imaginary modes and those under 50 cm⁻¹ raised to that, which understates the entropy of what is loosely bound.", "°C": [200, 300, 400], "forward": {"rev-vdW-DF2_zero_point_change_to_the_top_eV": -0.13, "rev-vdW-DF2_prefactor_over_the_top_at_300_°C_per_s": "3.4e+12", "log10_rate_constant_per_s": {"rev-vdW-DF2": [12.3, 12.3, 12.4], "r²SCAN+rVV10": [12.4, 12.5, 12.6], "optB88-vdW": [11.1, 11.4, 11.6], "RPBE": [10.8, 11.2, 11.4], "range": [1.6, 1.3, 1.2], "range_without_RPBE": [1.3, 1.1, 1.0]}}, "backward": {"rev-vdW-DF2_zero_point_change_to_the_top_eV": 0.0, "rev-vdW-DF2_prefactor_over_the_top_at_300_°C_per_s": "5.7e+12", "log10_rate_constant_per_s": {"rev-vdW-DF2": [5.9, 7.1, 8.0], "r²SCAN+rVV10": [5.2, 6.6, 7.5], "optB88-vdW": [5.4, 6.7, 7.7], "RPBE": [5.8, 7.1, 7.9], "range": [0.7, 0.5, 0.5], "range_without_RPBE": [0.7, 0.5, 0.5]}}}, "in_rev-vdW-DF2": {"apart": {"cyclo[CH2CH2CHCHCH]*": "C to 2 Ru; C to 1 Ru (×2)", "CpH*": "C to 1 Ru (×4)", "H*": "H to 2 Ru"}, "along_the_path": {"before": {"eV_against_the_top_on_the_structures_mesh": -0.13, "parting_C5–H6_Å": 1.2, "bonded": "C to 1 Ru (×4); H to 1 Ru"}, "top": {"eV_against_the_top_on_the_structures_mesh": 0.0, "parting_C5–H6_Å": 1.53, "bonded": "C to 1 Ru (×4); H to 1 Ru"}, "after": {"eV_against_the_top_on_the_structures_mesh": -0.42, "parting_C5–H6_Å": 2.45, "bonded": "C to 1 Ru (×4); H to 3 Ru"}}, "at_the_top": {"bonds_to_the_slab_Å": {"C1–Ru(s)": [2.21], "C3–Ru(s)": [2.18], "C5–Ru(s)": [2.27], "H6–Ru(s)": [1.7], "C11–Ru(s)": [2.19]}, "own_bonds_Å": {"C1–C3": 1.47, "C3–C5": 1.45, "C5–C8": 1.53, "C1–C11": 1.43, "C8–C11": 1.52}, "bader_charge_e": -0.24, "bader_charges_e": {"C1": -0.12, "C3": -0.12, "C5": -0.1, "C8": 0.05, "C11": -0.13}, "work_function_eV": {"clean": 4.87, "with_it": 4.33}, "d_band_centre_of_the_bonded_atoms_when_clean_eV": -1.32, "largest_move_of_a_slab_atom_Å": 0.07, "wavenumbers_cm-1": "837i 65 96 118 232 333 348 434 519 589 718 729 744 800 862 872 921 947 957 1026 1037 1071 1128 1206 1242 1286 1309 1368 1413 1724 2888 2942 3046 3068 3082 3093", "structure_Å": "C1 0.00 0.00 1.82; H2 -0.98 0.47 1.92; C3 0.18 -1.46 1.82; H4 -0.65 -2.14 2.00; C5 1.57 -1.75 2.13; H6 2.39 -2.33 0.97; H7 1.80 -2.64 2.73; C8 2.27 -0.44 2.48; H9 2.40 -0.39 3.57; H10 3.27 -0.33 2.02; C11 1.26 0.63 2.04; H12 1.35 1.64 2.45; Ru(s) 0.82 0.69 -0.11; Ru(s) 1.11 -1.97 -0.08"}}, "run_times": ["a search for a fragment's poses with the learned potential PET-MAD (92 atoms): 285 s on 16 vCPUs (AMD EPYC).", "a search for a step's saddles with the learned potential PET-MAD (92 atoms): 623 s on 16 vCPUs (AMD EPYC).", "rev-vdW-DF2 search for a saddle and its ends in our DFT code, with the learned potential PET-MAD choosing the steps (92 atoms): 711 s on 16 vCPUs (AMD EPYC).", "rev-vdW-DF2 relaxation of a slab in our DFT code (80 atoms): 45 s on 16 vCPUs (AMD EPYC).", "rev-vdW-DF2 single point on a slab in our DFT code, with a search for lower electronic states, 3 runs (80 to 92 atoms): 31 to 407 s each on 16 vCPUs (AMD EPYC).", "r²SCAN+rVV10 single point on a slab in our DFT code, with a search for lower electronic states, 2 runs (80 to 92 atoms): 170 to 227 s each on 16 vCPUs (AMD EPYC).", "optB88-vdW single point on a slab in our DFT code, with a search for lower electronic states, 2 runs (80 to 92 atoms): 45 to 66 s each on 16 vCPUs (AMD EPYC).", "RPBE single point on a slab in our DFT code, with a search for lower electronic states, 2 runs (80 to 92 atoms): 39 to 64 s each on 16 vCPUs (AMD EPYC).", "searches for saddles and their ends with a learned potential, and not DFT (92 atoms): 20 s on one shared H100.", "rev-vdW-DF2 force constants of an adsorbate by finite differences in our DFT code, 2 runs (92 atoms): 661 to 964 s each on 16 vCPUs (AMD EPYC)."]}